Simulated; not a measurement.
{"material": "amorphous Si₇₈K₂₂ oxide", "family": "silicate glasses and oxynitrides", "design": {"base": "Si", "second": "K", "second_percent": 22, "third": null, "third_percent": 0, "fourth": null, "fourth_percent": 0, "nitrogen": 0}, "nominal_atomic_percent": {"K": 8.24, "O": 62.55, "Si": 29.21}, "method": "One cell of this glass, which learned potentials quenched from the melt and DFT then relaxed. One cell's values scatter about the glass's. Springs kept the hot anions from pairing. So fast a quench leaves more disorder than a real glass has, and the composition may really crystallise or unmix. VASP then calculated the cells in r²SCAN+rVV10 at one k-point, without spin. A cell counts as relaxed if no force is over 0.15 eV/Å. A learned potential proposes how the ions follow a strain or a field, and directions in which it slides are pinned. That can leave one cell's modulus a fifth too high. The moduli are Voigt's averages, an upper bound. Neighbours are counted within 1.32 times the cation's usual distance to its three nearest anions, and their means are over the cations. The mean bond length averages each kind of bond's median. The formation energy is from the elements' crystals and molecules, whose runs had their own cutoff and k-meshes, with no correction. The electrons' responses are plain r²SCAN's. The spectrum is of independent electrons on a finer mesh, with the empty bands raised by HSE06's shift. Tauc's line is fitted where α is 30,000 to 200,000 per cm, and no gap is given where it ends well below the cells' lowest transitions. The index is at 633 nm, from ε∞ in a finite field, with that spectrum's dispersion.", "check_against_measurements": {"summary": "Against measurements on dense films and bulk glasses of oxides and oxynitrides, this method's mean error, and its root-mean-square error in a change, were: density 1% low and 5% (45 cases); Young's modulus 18% low and 21% (29 cases); index 1% high and 3% (34 cases); dielectric constant κ 3% low and 37% (76 cases); Tauc gap 13% low and 23% (31 cases, and 1 with no value). Over amorphous materials of all sorts, they were 1% high and 2% for 50 bond lengths, and 1% high and 13% for 53 coordination numbers. No formation energy or thermal conductivity was compared.", "properties": {"density": {"bar": "met", "least_change_taken_as_resolved": "12%"}, "Young's modulus": {"bar": "missed, with an error in a change of 21% (23% among films), against a bar of 11% and 64% for predicting no change", "least_change_taken_as_resolved": "26%"}, "refractive index": {"bar": "missed, with an error in a change of 4.1% among films, against a bar of 3.5% and 19% for predicting no change", "least_change_taken_as_resolved": "7%"}, "dielectric constant κ": {"bar": "missed, with an error in a change of 37% (45% among films), against a bar of 15% and 90% for predicting no change", "least_change_taken_as_resolved": "57%"}, "Tauc gap": {"bar": "missed, with an error in a change of 23%, against a bar of 9% and 39% for predicting no change", "least_change_taken_as_resolved": "26%"}, "mean bond length": {"bar": "missed, with an error in a change of 2.7% among films, against a bar of 2% and 22% for predicting no change", "least_change_taken_as_resolved": "4%"}, "mean coordination number": {"bar": "missed, with an error in a change of 13% (15% among films), against a bar of 10% and 69% for predicting no change", "least_change_taken_as_resolved": "17%"}}}, "atoms_in_the_cell": {"K": 8, "O": 62, "Si": 29}, "density_g_per_cm3": 2.226, "youngs_modulus_gpa": 39.383, "mean_coordination": 4.378, "mean_bond_length_angstrom": 1.969, "formation_energy_ev_per_atom": -2.873, "static_dielectric_constant": 5.604, "refractive_index": 1.467, "tauc_gap_ev": 6.413, "bulk_modulus_gpa": 24.912, "shear_modulus_gpa": 15.925, "electronic_dielectric_constant": 2.126, "hse06_gap_between_levels_at_gamma_ev": 4.646, "failures": [], "structure_from_the_learned_potential": {"cubic_cell_side_angstrom": 11.674, "positions_angstrom": {"K": [[1.615, 8.255, 3.05], [6.117, 4.197, 3.547], [1.726, 2.136, 10.251], [9.888, 8.041, 4.322], [6.069, 7.854, 2.444], [7.329, 5.956, 11.188], [9.608, 1.651, 4.581], [10.526, 4.67, 7.84]], "O": [[5.34, 5.161, 1.39], [3.52, 11.463, 11.371], [1.524, 4.182, 6.291], [3.846, 6.004, 7.368], [0.524, 2.594, 8.105], [4.009, 1.01, 2.776], [3.893, 4.497, 5.185], [4.915, 1.001, 8.279], [8.541, 0.973, 0.878], [6.921, 2.416, 9.093], [2.175, 0.019, 4.407], [0.514, 6.144, 11.668], [5.966, 0.481, 10.618], [4.817, 7.119, 11.53], [6.144, 5.384, 6.088], [10.349, 9.461, 10.33], [2.317, 6.55, 5.343], [1.095, 10.193, 11.303], [3.298, 8.384, 9.596], [2.841, 1.921, 6.877], [8.604, 4.446, 9.555], [9.755, 7.159, 11.329], [1.589, 1.904, 2.64], [1.292, 3.997, 1.195], [10.806, 0.127, 11.46], [8.584, 3.202, 2.252], [8.337, 9.59, 7.072], [11.165, 11.374, 4.326], [5.599, 11.127, 1.326], [10.529, 2.626, 0.559], [7.407, 11.576, 8.506], [11.109, 3.447, 2.957], [7.599, 6.434, 4.101], [2.806, 6.28, 1.539], [0.149, 11.253, 9.118], [10.986, 6.86, 6.273], [9.908, 11.619, 7.335], [4.871, 3.495, 7.382], [5.39, 10.437, 6.104], [2.108, 11.061, 1.88], [3.239, 9.033, 0.6], [10.008, 5.174, 1.197], [6.09, 8.562, 7.879], [6.175, 11.567, 3.826], [5.893, 7.955, 5.346], [0.867, 11.328, 6.647], [3.659, 8.523, 6.574], [5.249, 1.407, 5.753], [7.637, 0.21, 5.946], [3.095, 4.998, 11.252], [11.082, 7.49, 2.038], [1.495, 7.468, 7.672], [9.21, 1.828, 10.133], [6.349, 1.886, 2.092], [0.621, 1.899, 5.449], [11.177, 9.276, 7.446], [7.413, 3.138, 11.563], [8.381, 8.028, 9.255], [1.769, 4.444, 3.682], [7.954, 7.072, 6.766], [10.906, 7.217, 8.939], [5.38, 9.562, 10.936]], "Si": [[8.1, 3.062, 10.016], [4.103, 8.465, 10.897], [6.312, 0.938, 9.107], [4.699, 4.876, 6.57], [4.421, 1.966, 7.062], [4.163, 5.819, 0.611], [10.074, 3.68, 1.719], [2.455, 0.574, 2.932], [1.326, 2.606, 6.773], [2.457, 10.431, 0.426], [8.356, 11.185, 7.256], [1.05, 3.415, 2.686], [10.798, 6.584, 0.804], [6.971, 6.686, 5.508], [9.792, 1.342, 11.549], [5.122, 11.06, 11.432], [2.805, 7.166, 6.832], [5.516, 0.548, 2.503], [11.555, 7.674, 7.469], [6.082, 0.05, 5.441], [11.36, 10.856, 7.613], [1.818, 5.397, 0.547], [7.705, 8.286, 7.803], [0.701, 0.259, 5.139], [5.225, 8.874, 6.525], [2.311, 4.93, 5.113], [9.888, 7.957, 9.932], [11.428, 10.624, 10.541], [7.65, 2.293, 1.233]]}}, "structure_relaxed_by_dft": {"cubic_cell_side_angstrom": 11.649, "positions_angstrom": {"K": [[1.562, 8.323, 3.127], [6.098, 4.14, 3.577], [1.928, 2.259, 10.233], [9.827, 7.952, 4.404], [6.005, 7.935, 2.512], [7.321, 5.936, 11.287], [9.6, 1.639, 4.532], [10.556, 4.616, 7.94]], "O": [[5.298, 5.04, 1.406], [3.526, 11.429, 11.276], [1.52, 4.144, 6.336], [3.845, 5.983, 7.397], [0.545, 2.504, 8.132], [4.004, 1.032, 2.69], [3.867, 4.487, 5.201], [4.937, 0.965, 8.24], [8.571, 0.985, 0.817], [6.919, 2.426, 9.04], [2.209, 0.025, 4.348], [0.5, 6.217, 0.05], [5.995, 0.469, 10.58], [4.852, 7.103, 11.605], [6.13, 5.335, 6.1], [10.281, 9.499, 10.312], [2.295, 6.538, 5.405], [1.094, 10.153, 11.222], [3.382, 8.173, 9.528], [2.837, 1.868, 6.856], [8.547, 4.515, 9.539], [9.714, 7.199, 11.353], [1.581, 1.925, 2.612], [1.27, 4.048, 1.221], [10.867, 0.217, 11.351], [8.556, 3.2, 2.236], [8.304, 9.555, 7.039], [11.181, 11.368, 4.214], [5.579, 11.061, 1.287], [10.519, 2.689, 0.539], [7.444, 11.564, 8.468], [11.067, 3.447, 2.969], [7.557, 6.421, 4.107], [2.812, 6.29, 1.592], [0.167, 11.171, 9.016], [10.953, 6.729, 6.314], [9.909, 11.574, 7.228], [4.835, 3.464, 7.395], [5.361, 10.41, 6.081], [2.106, 11.059, 1.809], [3.235, 9.005, 0.533], [9.968, 5.21, 1.235], [6.054, 8.568, 7.89], [6.118, 11.497, 3.786], [5.83, 7.907, 5.376], [0.886, 11.224, 6.547], [3.613, 8.522, 6.603], [5.238, 1.409, 5.709], [7.613, 0.192, 5.889], [3.063, 5.039, 11.245], [11.015, 7.529, 2.1], [1.461, 7.44, 7.721], [9.223, 1.902, 10.065], [6.364, 1.841, 2.057], [0.629, 1.872, 5.441], [11.115, 9.206, 7.344], [7.388, 3.132, 11.515], [8.332, 8.044, 9.264], [1.728, 4.451, 3.723], [7.908, 7.05, 6.779], [10.85, 7.232, 8.961], [5.373, 9.52, 10.838]], "Si": [[8.075, 3.104, 9.97], [4.131, 8.386, 10.849], [6.335, 0.937, 9.069], [4.679, 4.851, 6.587], [4.415, 1.935, 7.038], [4.157, 5.794, 0.658], [10.045, 3.703, 1.725], [2.453, 0.592, 2.869], [1.324, 2.556, 6.783], [2.456, 10.405, 0.363], [8.351, 11.153, 7.194], [1.033, 3.432, 2.699], [10.748, 6.626, 0.857], [6.929, 6.653, 5.522], [9.818, 1.402, 11.474], [5.128, 11.012, 11.357], [2.789, 7.153, 6.905], [5.502, 0.523, 2.45], [11.501, 7.61, 7.475], [6.052, 0.037, 5.398], [11.346, 10.783, 7.518], [1.801, 5.448, 0.584], [7.662, 8.274, 7.807], [0.727, 0.247, 5.07], [5.18, 8.86, 6.541], [2.281, 4.923, 5.155], [9.83, 7.98, 9.946], [11.412, 10.628, 10.467], [7.654, 2.28, 1.2]]}}, "run_times": ["melt and quench on the learned potential PET-MAD-S 1.6 (with VASP's single points, to correct its pressure), 6 runs (99 atoms): 6,465 to 7,270 s each on 4 vCPUs (AMD EPYC).", "r²SCAN+rVV10 relaxation in VASP, 6 runs (99 atoms): 261 to 1,475 s each on 16 vCPUs (AMD EPYC, Intel Xeon).", "r²SCAN response to a field in VASP, 4 runs (99 atoms): 767 to 1,570 s each on 16 vCPUs (AMD EPYC, Intel Xeon).", "r²SCAN+rVV10 force constants in VASP, 4 runs (99 atoms): 610 to 938 s each on 16 vCPUs (AMD EPYC, Intel Xeon).", "r²SCAN+rVV10 elastic constants in VASP, 6 runs (99 atoms): 670 to 1,034 s each on 16 vCPUs (AMD EPYC, Intel Xeon).", "HSE06 levels in VASP, 4 runs (99 atoms): 135 to 214 s each on 16 vCPUs (AMD EPYC, Intel Xeon).", "r²SCAN optical spectrum in VASP, 4 runs (99 atoms): 458 to 959 s each on 16 vCPUs (AMD EPYC, Intel Xeon).", "r²SCAN response to a field in VASP (again, by damped steps, as the Born charges had missed their sum rule) (99 atoms): 2,000 s on 16 vCPUs (Intel Xeon)."]}